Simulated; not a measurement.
{"subject": "Diffusion of one Mo adatom on Rh(111) under 3% of biaxial compression", "series": ["Adatoms on Rh(111) under 3% of biaxial compression, in which the adatom changes", "Mo adatoms on Rh(111), under strain, in which the biaxial strain changes"], "substrate": "The cell has Rh₆₄ and one adatom, in 10.37 × 10.37 Å at 60°, and is 22.1 Å high. It was cut from the fcc crystal (a = 3.780 Å in PBEsol), with close-packed rows along x, and its lowest 32 atoms are held. The clean slab was relaxed in each semilocal method, also from one random shake, which found nothing lower by over 0.02 eV. No other reconstruction was tried, whatever the real face does.", "method": {"PBEsol": "Plane-wave PAW in the DFT code, with a cutoff of 420 eV (the middle of a smooth one), 3 × 3 k-points centred on Γ, Gaussian smearing of 0.15 eV extrapolated to zero, and a dipole correction. Spin is collinear, with a free moment. Each site and saddle is converged to 0.03 eV/Å on DFT's own forces, and each saddle's DFT curvature along its path is negative or nearly zero, unless a doubt says otherwise. Forces had an SCF tolerance of 1e-6 eV an atom, which is looser than the default. Each energy had the default, and the program's search for lower electronic states. In a magnetic slab that search keeps the order of the slab's moments.", "r²SCAN+rVV10": "Converged in the same way at its own lattice constant (+0.2%), with a cutoff of 450 eV. Its points began at PBEsol's, and it had no search of its own for other sites or paths.", "RPBE": "Converged in the same way at its own lattice constant (+1.9%), with a cutoff of 420 eV. Its points began at PBEsol's, and it had no search of its own for other sites or paths.", "search": "The learned potential PET-MAD-S v1.6.0 and then PET-OMAD-S v1.0.0, corrected to this case's 16 PBEsol points, proposed the structures. From 6 unlike places it found 2 sites and traced 2 paths between sites, and 4 exchanges with one surface atom, of which DFT followed the lowest if it came within about 0.6 eV of the hops. Every energy here is DFT's, but which sites a saddle joins, and the stability of each point in other directions, rest on that corrected potential. An exchange that DFT didn't follow can still end far below the adatom's lowest site.", "left_out": "The energies have no zero-point or thermal part, and no spin–orbit coupling. The cell is neutral, and the surface has no defects but those named."}, "known_errors": ["No measurement on a strained, capped, alloyed or partly covered metal was compared. Against 87 measured barriers on flat faces, mostly of metals, r²SCAN+rVV10's median error is 26% (0.08 eV), more often too high than too low, which misses our mark of 20%. Between cases that share an adatom or a substrate and differ by over 0.1 eV, it has the right order in 169 of 186 pairs, with a mean error of 47% of the mean difference. The measurements have errors too, and those of different laboratories sometimes differ severalfold. On the 67 that all three have, the median errors are 25% in r²SCAN+rVV10, 26% in PBEsol and 19% in RPBE.", "Against 26 measured adsorption energies of metal atoms, nearly all on metals, r²SCAN+rVV10's median error is 26% (0.53 eV; always guessing the measured median gives 15%), and it binds too strongly in 21. That misses our mark of 10%.", "A harder search from other starts, begun on another potential, was made for 24 random cases of this sort. It changed none of 31 barriers by over 0.03 eV, and 2 more had a value in only one of the searches. Rearranged structures are only met by chance, and it met one over 0.1 eV below the usual search's lowest in 1 of those cases. In one its lowest site was 1.6 eV (20%) higher.", "In 15 random cases on flat metals, two more layers with a finer k-mesh and more vacuum changed barriers by a mean of 0.01 eV (2% of their mean size) and at most 0.03 eV, and adsorption energies by a mean of 0.04 eV (1% or less of their mean size) and at most 0.14 eV. In 1 case the larger cell gave no barrier. In one more the two cells' lowest sites were unlike structures, 2.8 eV apart.", "In 11 random cases on flat metals, a wider cell changed barriers by a mean of 0.01 eV (3% of their mean size) and at most 0.07 eV, and adsorption energies by a mean of 0.04 eV (1% of their mean size) and at most 0.11 eV. In one more the two cells' lowest sites were unlike structures, 1.1 eV apart."], "meanings": "An adsorption energy is from the clean slab and the free atom, and is negative where the atom binds. A barrier for hopping is the highest saddle on the lowest route that was found from the adatom's lowest site to a copy of it, less that site's energy. A structure counts as rearranged, and not as a site, if an atom of the slab has left its place, or if the adatom lies over 2 Å below where it would touch the slab from above (by covalent radii).", "doubts": ["Some of these results are doubtful; see the notes after them."], "energies_eV": {"barrier for hopping, in the easiest direction": {"PBEsol": 0.359, "r²SCAN+rVV10": 0.352, "RPBE": 0.351}, "adsorption energy": {"PBEsol": -5.346, "r²SCAN+rVV10": -4.269, "RPBE": -4.106}}, "agreement_between_methods": ["The barrier for hopping spans 0.008 eV among these 3 methods, or 2% of their mean size.", "The adsorption energy spans 1.240 eV among these 3 methods, or 27% of their mean size.", "They agree on the sign of each energy that more than one of them gives."], "rates_per_second": {"about": "At 25, 100, 250 and 400 °C, for crossing one copy of that saddle from the site that its barrier counts from, by transition-state theory with no tunnelling or recrossing. Every method takes PBEsol's prefactors, which treat the adatom alone, on a held slab, as a quantum harmonic oscillator. The prefactors haven't been checked against measurements, and an error of 0.1 eV in a barrier changes a rate 49-fold at 25 °C and 5.6-fold at 400 °C.", "hopping, in the easiest direction": {"prefactor": "3.6e12, 3.6e12, 3.6e12, 3.5e12 (from vibrations of 4.0, 4.0 and 7.7 THz at the site, and 4.5 and 7.6 THz across the saddle)", "PBEsol": "3.1e6, 5.1e7, 1.2e9, 7.3e9", "r²SCAN+rVV10": "4.0e6, 6.3e7, 1.4e9, 8.2e9", "RPBE": "4.2e6, 6.5e7, 1.5e9, 8.4e9", "fastest_over_slowest": "1.4, 1.3, 1.2, 1.1"}}, "routes_in_PBEsol": {"barrier for hopping, in the easiest direction": "Routes of this height span the whole plane. On the corrected potential one of them has 2 moves, of 1.5 and 1.5 Å, and advances by (-2.6, 0.0) Å."}, "sites_and_saddles_in_PBEsol": {"lowest site": {"place": "an hcp hollow (above an atom of the second layer)", "nearest_neighbours_A": "3 Rh at 2.29", "height_over_the_clean_slab's_outermost_atom_A": 1.77, "most_displaced_atom_of_the_slab": "Rh, by 0.15 Å", "adatom's_Bader_charge_e": 0.71, "adatom's_Hirshfeld_moment_muB": 0.0, "change_in_the_work_function_eV": -0.98, "atoms_around_the_adatom_A": "Mo 0.00 0.00 0.00; Rh -1.37 0.79 -1.65; Rh 0.00 -1.58 -1.65; Rh 1.37 0.79 -1.65; Rh -2.61 -1.51 -1.75; Rh 0.00 3.01 -1.75; Rh 2.61 -1.51 -1.75; Rh 0.00 0.00 -3.95"}, "saddle of the hop": {"energy_over_the_lowest_site_eV": 0.359, "place": "a bridge", "nearest_neighbours_A": "2 Rh at 2.24, 1 Rh at 2.67", "height_over_the_clean_slab's_outermost_atom_A": 1.77, "most_displaced_atom_of_the_slab": "Rh, by 0.23 Å", "adatom's_Bader_charge_e": 0.69, "adatom's_Hirshfeld_moment_muB": 0.0, "change_in_the_work_function_eV": -0.95, "adatom's_rough_share_of_the_motion_along_the_path": 0.91, "atoms_around_the_adatom_A": "Mo 0.00 0.00 0.00; Rh -1.41 -0.02 -1.74; Rh 1.41 -0.02 -1.74; Rh 0.00 2.18 -1.54; Rh 0.00 -2.26 -1.62; Rh -2.62 2.23 -1.76; Rh 2.62 2.23 -1.76; Rh 2.61 -2.30 -1.77; Rh -2.61 -2.30 -1.77; Rh 0.00 -0.80 -3.97"}, "other site 1": {"energy_over_the_lowest_site_eV": 0.1, "place": "an fcc hollow (above no atom of the second layer)", "nearest_neighbours_A": "3 Rh at 2.29", "height_over_the_clean_slab's_outermost_atom_A": 1.84, "most_displaced_atom_of_the_slab": "Rh, by 0.19 Å", "adatom's_Bader_charge_e": 0.71, "adatom's_Hirshfeld_moment_muB": 0.0, "change_in_the_work_function_eV": -0.97, "atoms_around_the_adatom_A": "Mo 0.00 0.00 0.00; Rh 0.00 1.57 -1.66; Rh -1.36 -0.78 -1.67; Rh 1.36 -0.78 -1.67; Rh -2.61 1.51 -1.83; Rh 0.00 -3.02 -1.83; Rh 2.61 1.51 -1.83"}}, "clean_surface": {"work_function_eV": {"PBEsol": 5.37, "r²SCAN+rVV10": 5.32, "RPBE": 5.04}, "top_layer's_d_band_centre_from_the_Fermi_level_eV": {"PBEsol": {"Rh": -2.06}}, "largest_Hirshfeld_moment_of_an_atom_muB": {"PBEsol": 0.0, "r²SCAN+rVV10": 0.25, "RPBE": 0.0}}, "free_atom": {"moment_muB": {"PBEsol": 6.0, "r²SCAN+rVV10": 6.0, "RPBE": 6.0}}, "notes_on_the_results": {"doubts": ["The clean slab is magnetic in r²SCAN+rVV10 (up to 0.25 μB on an atom), but not in PBEsol and RPBE. That magnetism may be an error of the functional, which its values then carry."]}, "run_times": ["r²SCAN+rVV10 relaxation of a bulk metal in the DFT code (1 atoms): 9 s on 8 vCPUs (AMD EPYC).", "r²SCAN+rVV10 relaxation of a clean slab (64 atoms): 1,235 s on 16 vCPUs (AMD EPYC).", "PBEsol relaxation of a bulk metal in the DFT code (1 atoms): 8 s on 8 vCPUs (AMD EPYC).", "PBEsol relaxation of a clean slab, 2 runs (64 atoms): 168 to 600 s each on 16 vCPUs (Intel Xeon).", "search for sites and paths on the learned potential PET-MAD-S v1.6.0 (65 atoms): 279 s on 8 vCPUs (AMD EPYC).", "PBEsol single points that steer the search in the DFT code, 5 runs (65 atoms): 111 to 513 s each on 16 vCPUs (AMD EPYC, Intel Xeon, Intel Xeon 6975P-C).", "search for sites and paths on the learned potential PET-OMAD-S v1.0.0, corrected to the DFT points so far, 3 runs (65 atoms): 59 to 147 s each on 8 vCPUs (AMD EPYC).", "PBEsol points that settle a minimum, and its search for lower states, in the DFT code, 2 runs (65 atoms): 349 to 411 s each on 16 vCPUs (AMD EPYC, Intel Xeon 6975P-C).", "PBEsol points that settle a saddle, and its search for lower states, in the DFT code (65 atoms): 614 s on 16 vCPUs (Intel Xeon).", "PBEsol single point of a clean slab, with the search for lower states, in the DFT code (64 atoms): 318 s on 16 vCPUs (AMD EPYC).", "PBEsol states of a free atom in the DFT code (1 atoms): 10 s on 8 vCPUs (AMD EPYC).", "PBEsol single points for the adatom's vibrations in the DFT code, 2 runs (65 atoms): 168 to 224 s each on 16 vCPUs (AMD EPYC 9755, Intel Xeon).", "r²SCAN+rVV10 single point of a clean slab, with the search for lower states, in the DFT code (64 atoms): 575 s on 16 vCPUs (Intel Xeon).", "r²SCAN+rVV10 states of a free atom in the DFT code (1 atoms): 25 s on 8 vCPUs (AMD EPYC).", "r²SCAN+rVV10 points that settle a minimum, and its search for lower states, in the DFT code, 2 runs (65 atoms): 662 to 1,271 s each on 16 vCPUs (AMD EPYC, Intel Xeon).", "r²SCAN+rVV10 points that settle a saddle, and its search for lower states, in the DFT code (65 atoms): 2,208 s on 16 vCPUs (Intel Xeon).", "RPBE relaxation of a bulk metal in the DFT code (1 atoms): 8 s on 8 vCPUs (AMD EPYC).", "RPBE relaxation of a clean slab, 2 runs (64 atoms): 70 to 372 s each on 16 vCPUs (AMD EPYC, Intel Xeon).", "RPBE single point of a clean slab, with the search for lower states, in the DFT code (64 atoms): 419 s on 16 vCPUs (Intel Xeon).", "RPBE states of a free atom in the DFT code (1 atoms): 9 s on 8 vCPUs (AMD EPYC).", "RPBE points that settle a minimum, and its search for lower states, in the DFT code, 2 runs (65 atoms): 402 to 467 s each on 16 vCPUs (Intel Xeon).", "RPBE points that settle a saddle, and its search for lower states, in the DFT code (65 atoms): 440 s on 16 vCPUs (Intel Xeon)."]}